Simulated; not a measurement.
{"formula": "Ac3CuMn2O9", "space_group": "P-3m1", "property": "magnetic ordering temperature, exchange couplings and magnons", "method": {"name": "r²SCAN linear response, with a classical Monte Carlo", "program": "The DFT code and UppASD 6.0.2"}, "notes": ["The spins are turned slightly, with all the electrons free to relax, and the energy is mapped on E = −Σ J e·e over pairs of unit vectors, so a positive J favours parallel spins.", "The response leaves out the U with which the crystal was relaxed.", "The Curie–Weiss temperature is much rougher than an ordering temperature, and can have the wrong sign where couplings compete.", "A coupling's neighbours are the number of such pairs that an atom of its first site has, on average.", "The values leave out spin–orbit coupling.", "The remaining notes are on the crystal's structure and ground state.", "r²SCAN+U can choose the wrong magnetic order, or give one to a crystal that really has none."], "caution": "Some of these results are doubtful; see the notes after them.", "values": {"curie_temperature_K": 97, "mean_field_temperature_K": 110, "curie_weiss_temperature_K": 110, "model_keeps_the_order": true, "magnon_bandwidth_meV": 33, "mean_spins_with_what_they_induce_μB": {"Mn": 3.0}, "chief_couplings": [{"pair": "Mn–Mn", "distance_Å": 3.95, "neighbours": 3, "J_meV": 3.89}, {"pair": "Mn–Mn", "distance_Å": 5.57, "neighbours": 6, "J_meV": 0.42}, {"pair": "Mn–Mn", "distance_Å": 5.57, "neighbours": 3, "J_meV": 0.11}, {"pair": "Mn–Mn", "distance_Å": 6.83, "neighbours": 5, "J_meV": 0.2}, {"pair": "Mn–Mn", "distance_Å": 7.88, "neighbours": 3, "J_meV": -0.68}, {"pair": "Mn–Mn", "distance_Å": 8.82, "neighbours": 6, "J_meV": 0.85}, {"pair": "Mn–Mn", "distance_Å": 8.82, "neighbours": 12, "J_meV": 0.42}]}, "structure": {"cell": {"a": 5.573, "c": 6.837}, "sites": [["Cu", "1a", 0, 0, 0], ["Mn", "2d", "1/3", "2/3", 0.3329], ["Ac", "1b", 0, 0, 0.5], ["Ac", "2d", "1/3", "2/3", 0.8388], ["O", "3f", 0.5, 0, 0.5], ["O", "6i", 0.1725, 0.8275, 0.1748]], "relaxed_in": "r²SCAN+U (U = 3 eV on Cu and 1.7 eV on Mn)", "starting_structure": "a calculated one from the Alexandria database"}, "ground_state": {"method": "r²SCAN+U", "program": "dft", "energy_above_hull_meV_per_atom": 3, "magnetic_order": "ferrimagnetic"}, "notes_on_the_results": {"notes": ["An oxide or a halide without a gap is often a false metal, whose couplings can be far from the real crystal's.", "In this calculation it is a metal. The moment on Cu (0.46 μB) counts as induced, and not as a spin. Induced moments are by Hirshfeld's partitioning.", "All of one atom's couplings add up to: Mn +28.4 meV. The model fades them out between 12 and 24 Å, and each sum is of the faded ones, though the chief couplings are given whole.", "In the model this order is stable against every small turn, so no spiral, canting or other order lies lower.", "The magnons are from linear spin-wave theory without anisotropy, and the stiffness D of ħω = Dq² is 167 meV Å², the geometric mean of three principal values that run from 120 to 200. That is an exchange stiffness A of 2.2 pJ/m. But the long waves depend too much on distant couplings for that to be given as a value. The higher magnons would be broadened by the electrons' spin flips.", "The response is on a k-mesh of 486 points, with a smearing of 0.1 eV.", "A metal's distant couplings converge slowly. In our test on 142 metals of up to 16 atoms, by the force theorem, a k-mesh 1.5 times as fine, with the couplings faded out by 36 Å, changed the mean-field temperature by a median 1%. It changed those stiffnesses and magnon speeds that we would give as values by a median 3%, and one in ten by over 14%, and it reversed the order's stability against small turns in 9 of the metals.", "The remaining notes are on the crystal's structure and ground state.", "The gap depends on the magnetic order: on the k-points of the final runs in r²SCAN+U, an order with opposed spins at +14.9 meV per Mn has a gap of about 0.4 eV, where the given order has none.", "The crystal comes out as a metal with its U, which suits insulators: a U favours moments, and an order of charges or orbitals that would open a gap can be missed."]}, "run_times": {"this_property": ["r²SCAN single point (15 atoms, 100 k-points, spin-polarised, light settings): 22 s on 4 vCPUs (AMD EPYC).", "r²SCAN single point with exchange couplings (15 atoms, 486 k-points, spin-polarised): 4.3 min on 8 vCPUs (Intel Xeon).", "UppASD, classical Heisenberg Monte Carlo temperature scan with the model's ground state and spin waves (2 spins and 627 couplings per cell, supercells of some thousands of spins): 4.0 min on 2 vCPUs (AMD EPYC).", "Together these used 44 vCPU-minutes."]}}